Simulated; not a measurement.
{"formula": "BaCa2LaRu", "space_group": "P4/mmm", "property": "relaxed structure and formation energy", "method": {"name": "r²SCAN", "program": "dft", "known_error": "On alloys and other crystals with few anions or none in our tests, it missed measured formation enthalpies by 0.05 eV per atom and volumes by 1.5% on average. Its competing phases and elements may have used any of our builds. Put on one zero, their energies agreed within 0.13 meV per atom in nine of ten, but about one magnetic run in fifty ended in another state."}, "notes": ["A learned potential took the relaxation's first steps, and DFT finished it. No distortion of lower symmetry was looked for, except any that an order of spins or orbitals brings, so the crystal may be unstable against one.", "The hull is built from a list of measured and predicted phases of these elements, in the same method. Most of those were relaxed by a learned potential and then loosely by DFT, which in a few left the potential's cell as it was.", "In our tests the cohesive energies of 22 transition metals missed by 0.4 eV per atom on average, and a compound carries its elements' errors in proportion.", "The states at the Fermi level are averaged over about 0.1 eV.", "Our list of phases has no other structure of this formula, so none was compared.", "r²SCAN can give a metal moments that are too large, or that the real one lacks, and can choose the wrong order."], "caution": "Some of these results are doubtful; see the notes after them.", "structure": {"cell": {"a": 5.984, "c": 5.214}, "sites": [["Ba", "1a", 0, 0, 0], ["Ca", "2e", 0, 0.5, 0.5], ["La", "1c", 0.5, 0.5, 0], ["Ru", "1d", 0.5, 0.5, 0.5]], "relaxed_in": "r²SCAN", "before_relaxation": {"source": "a calculated one from the Alexandria database", "space_group": "P4/mmm", "cell": {"a": 5.913, "c": 5.313}, "sites": [["Ba", "1a", 0, 0, 0], ["Ca", "2e", 0, 0.5, 0.5], ["La", "1c", 0.5, 0.5, 0], ["Ru", "1d", 0.5, 0.5, 0.5]]}}, "values": {"formation_energy_eV_per_atom": -0.055, "energy_above_hull_meV_per_atom": 72, "cohesive_energy_eV_per_atom": 3.34, "band_gap_eV": 0.0, "states_at_fermi_level_per_eV_per_atom": 0.68, "unenhanced_sommerfeld_coefficient_mJ_per_K2_per_mol_of_atoms": 1.61, "density_g_per_cm3": 4.07, "volume_Å3_per_atom": 37.34, "magnetic_order": "ferromagnetic", "kind_of_order_is_decided_in_this_method": false, "net_moment_μB_per_formula_unit": 1.08, "dimensions_of_bonding": 3, "is_polar": false, "nearest_neighbours_Å": {"La–Ru": 2.61, "Ca–Ru": 2.99, "Ba–Ca": 3.97}, "neighbours": {"Ba": "8 Ca at 3.97 Å and 4 La at 4.23 Å [cuboctahedron]", "Ca": "2 Ru at 2.99 Å (180° apart), 4 Ba at 3.97 Å and 4 La at 3.97 Å", "La": "2 Ru at 2.61 Å (180° apart), 8 Ca at 3.97 Å and 4 Ba at 4.23 Å", "Ru": "2 La at 2.61 Å (180° apart) and 4 Ca at 2.99 Å"}, "lowest_mixture_of_other_formulas": [{"formula": "Ca2LaRu", "space_group": "Pnma", "share_of_atoms": 0.8, "formation_energy_eV_per_atom": -0.159, "structure_is_from": "Alexandria"}, {"formula": "Ba", "share_of_atoms": 0.2}], "energy_above_that_mixture_meV_per_atom": 72}, "notes_on_the_results": {"notes": ["The formation energy is relative to bcc Ba, fcc Ca, double hcp La and hcp Ru.", "The magnetic order is undecided, since the lowest states are too close to rank with confidence."]}, "run_times": {"relaxation_and_ground_state": ["The learned potential PET-MAD, first guess at the structure, which DFT may not use (5 atoms): 11 s on 4 vCPUs (Intel Xeon).", "r²SCAN single point, 22 runs: from 6 s (5 atoms, 200 k-points, light settings) to 42 s (10 atoms, 128 k-points, spin-polarised, light settings) on 4 vCPUs (AMD EPYC), summing to 6.9 min.", "r²SCAN single point (20 atoms, 64 k-points, spin-polarised, light settings): 28 s on 16 vCPUs (AMD EPYC).", "r²SCAN relaxation, 3 runs (5 atoms, 200 k-points): from 15 s (5 steps) to 36 s (spin-polarised, 5 steps) on 4 vCPUs (AMD EPYC), summing to 69 s.", "r²SCAN relaxation, 7 runs: from 12 s (5 atoms, 490 k-points, 5 steps) to 67 s (20 atoms, 60 k-points, spin-polarised, 5 steps) on 16 vCPUs (AMD EPYC), summing to 3.6 min.", "r²SCAN single point with band energies (5 atoms, 640 k-points, bands at 138 k-points, spin-polarised): 18 s on 16 vCPUs (AMD EPYC).", "Together these used 1.7 vCPU-hours."]}}